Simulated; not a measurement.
{"formula": "In2Te5", "space_group": "Cc", "property": "Seebeck coefficient against doping and temperature", "of": {"carriers": "electrons"}, "method": {"name": "Boltzmann equation at a constant relaxation time, on r²SCAN's bands with spin–orbit coupling and without rVV10", "program": "The DFT code and BoltzTraP2 26.3.1", "known_error": "In our tests on 18 doped crystals with gaps under 1 eV in r²SCAN, it missed 76 measured coefficients by 24 μV/K in the median, and nine in ten by under 100. Our checks add no k-points between the lines that a note describes, so a value can occasionally be off by several times what they show, above all where many bands cross near an edge, as in a supercell."}, "notes": ["Each mass is that of one parabolic band with as many electrons and the same conductivity or Seebeck coefficient. Those are of the electrons alone, and count the undoped crystal's own among them.", "The values without an axis are for grains of all orientations side by side. In so low a symmetry the axes are the conductivity's principal ones, which are found anew at each doping and temperature.", "While one sign of carrier conducts, the coefficient depends on how the relaxation time changes with energy, and not on its length. The second set of values has scattering in proportion to the density of states, which in doped crystals missed measurements by more, nearly always falling short, and sometimes had the wrong sign.", "The highest power factor is sought among the dopings of 10¹⁷ to 10²¹ per cm³ that give the coefficient the carriers' own sign, and leave the Fermi level within 0.5 eV of the gap.", "Doping only moves the Fermi level in the static crystal's bands, which is crude at 10²¹ per cm³. Phonon drag and polarons are left out, and whether the crystal can be so doped or so heated isn't calculated.", "The remaining notes are on the crystal's structure and ground state.", "Without spin–orbit coupling, a narrow gap in r²SCAN+rVV10 of a compound of Sb, Te, Hg or Tl can be too wide as well as too narrow."], "caution": "Some of these results are doubtful; see the notes after them.", "values": {"net_doping_per_cm3": [1e+18, 1e+19, 1e+20, 1e+21], "seebeck_coefficient_microvolt_per_K": {"300 K": [-419, -232, -94, -19], "600 K": [-531, -336, -160, -53], "900 K": [-498, -398, -212, -86]}, "seebeck_coefficient_with_scattering_by_density_of_states_microvolt_per_K": {"300 K": [-344, -156, -39, 26], "600 K": [-449, -254, -92, 26], "900 K": [-486, -317, -135, 7]}, "seebeck_coefficient_by_axis_microvolt_per_K": {"best conducting": {"300 K": [-422, -236, -101, -15], "600 K": [-536, -340, -162, -42], "900 K": [-513, -397, -209, -72]}, "second": {"300 K": [-406, -217, null, -34], "600 K": [-509, -314, -143, -77], "900 K": [-432, -383, -204, -107]}, "third": {"300 K": [-436, -246, -98, -15], "600 K": [-549, -353, -178, -67], "900 K": [-533, -426, -243, -114]}}, "conductivity_over_relaxation_time_1e18_per_ohm_m_s": {"300 K": [0.077, 0.75, 6.0, 27], "600 K": [0.061, 0.6, 5.3, 27], "900 K": [0.059, 0.48, 4.4, 25]}, "conductivity_over_relaxation_time_by_axis_1e18_per_ohm_m_s": {"best conducting": {"300 K": [0.15, 1.4, 12, 53], "600 K": [0.12, 1.2, 11, 51], "900 K": [0.12, 0.96, 8.8, 48]}, "second": {"300 K": [0.061, 0.58, 3.7, 15], "600 K": [0.041, 0.4, 3.1, 14], "900 K": [0.038, 0.3, 2.6, 14]}, "third": {"300 K": [0.023, 0.23, 2.0, 13], "600 K": [0.02, 0.2, 1.9, 14], "900 K": [0.022, 0.18, 1.7, 13]}}, "undoped_seebeck_coefficient_microvolt_per_K": {"600 K": -248, "900 K": -182}, "undoped_seebeck_coefficient_with_scattering_by_density_of_states_microvolt_per_K": {"600 K": -706, "900 K": -474}, "undoped_seebeck_coefficient_by_axis_microvolt_per_K": {"best conducting": {"600 K": -306, "900 K": -237}, "second": {"600 K": null, "900 K": null}, "third": {"600 K": -246, "900 K": -232}}, "undoped_conductivity_over_relaxation_time_1e18_per_ohm_m_s": {"600 K": 0.00075, "900 K": 0.029}, "undoped_conductivity_over_relaxation_time_by_axis_1e18_per_ohm_m_s": {"best conducting": {"600 K": 0.0014, "900 K": 0.055}, "second": {"600 K": 0.00058, "900 K": 0.022}, "third": {"600 K": 0.00025, "900 K": 0.011}}, "undoped_carriers_of_each_sign_per_cm3": {"600 K": 8100000000000000.0, "900 K": 4e+17}, "fermi_level_above_the_conduction_band_bottom_eV": {"300 K": [-0.06, 0.01, 0.11, 0.37], "600 K": [-0.19, -0.07, 0.08, 0.35], "900 K": [-0.34, -0.17, 0.03, 0.32]}, "conductivity_mass_in_electron_masses": {"300 K": [0.37, 0.38, 0.47, 1.0], "600 K": [0.46, 0.47, 0.54, 1.1], "900 K": [0.58, 0.59, 0.65, 1.1]}, "seebeck_mass_in_electron_masses": {"300 K": [0.56, 0.59, 0.72, 0.63], "600 K": [0.67, 0.68, 0.72, 0.89], "900 K": [0.74, 0.74, 0.77, 1.0]}, "highest_power_factor_over_relaxation_time_1e10_W_per_m_K2_s": {"300 K": 5.5, "600 K": 14, "900 K": 21}, "doping_at_that_power_factor_per_cm3": {"300 K": 5e+19, "600 K": 1e+20, "900 K": 2e+20}, "seebeck_coefficient_at_that_power_factor_microvolt_per_K": {"300 K": -124, "600 K": -152, "900 K": -158}, "gap_of_these_bands_eV": 0.96}, "structure": {"cell": {"a": 4.333, "b": 16.617, "c": 13.64, "beta": 91.17}, "sites": [["In", "4a", 0, 0.0026, 0], ["In", "4a", 0.0111, 0.3845, 0.1692], ["Te", "4a", 0.0116, 0.0102, 0.7115], ["Te", "4a", 0.024, 0.3065, 0.5897], ["Te", "4a", 0.4674, 0.3408, 0.4366], ["Te", "4a", 0.4879, 0.2701, 0.7404], ["Te", "4a", 0.4957, 0.1026, 0.458]], "relaxed_in": "r²SCAN+rVV10", "starting_structure": "a calculated one from the Materials Project"}, "ground_state": {"method": "r²SCAN+rVV10", "program": "dft", "energy_above_hull_meV_per_atom": 0, "magnetic_order": "none"}, "notes_on_the_results": {"notes": ["The undoped crystal's own electrons and holes change the coefficient by 10 μV/K or more up to 10¹⁸ per cm³ at 900 K, and the second set's often at heavier doping and lower temperature too. Those values hang on the gap, and on giving electrons and holes the same relaxation time. r²SCAN usually makes a gap too narrow. HSE06 gives these bands a gap of 1.22 eV.", "The bands have a gap of 0.96 eV, against a gap of 1.06 eV without spin–orbit coupling.", "The sums count the calculated bands' states within 1.2 eV of the band edges, with BoltzTraP2's limit on the Fermi function's argument (fd._FD_XMAX) set to 60. For the second set, our script finds the mean squared velocity at each energy in bins of 0.005 meV, on up to eight randomly shifted k-meshes.", "BoltzTraP2 interpolated the bands from 2,962 k-points that symmetry leaves distinct, and misses further points near the edges by about 2 meV. The crystal's lattice planes lie up to 13.6 Å apart, so each k-point near a band edge was put on a line of 16 across the zone, at right angles to those planes. As a check, the sums were repeated with lines of half as many, and with a Fourier series that is smoother from one line to the next, each time with other random shifts. That changes the given tables of Seebeck coefficients and conductivities by 5% or less, with a coefficient's size taken as at least 86 μV/K and at most 500. Any that it changes by over 5%, or doesn't give, is null, as is an axis's coefficient wherever its conductivity is. So is any mass or power factor that rests on one, or itself changes by over 10%, or whose best doping isn't settled.", "The undoped values hang on the gap, and the coefficient above all on the assumption that electrons and holes have the same relaxation time. At 600 K they hold only for a perfect crystal, since a real one's defects can outnumber so few carriers. At 300 K so few carriers cross the gap that they aren't given."]}, "run_times": {"this_property": ["r²SCAN single point (14 atoms, 24 k-points): 15 s on 4 vCPUs (AMD EPYC).", "r²SCAN single point (14 atoms, 96 k-points): 16 s on 16 vCPUs (AMD EPYC).", "r²SCAN single point with band energies, 3 runs (14 atoms, 24 k-points): from 15 s (bands at 51 k-points) to 18 s (bands at 67 k-points) on 16 vCPUs (AMD EPYC), summing to 50 s.", "r²SCAN+SOC single point with band energies, 19 runs (14 atoms, 24 k-points): from 56 s (bands at 33 k-points) to 11 min (bands at 175 k-points) on 16 vCPUs, summing to 1.9 h.", "BoltzTraP2, band interpolation and Boltzmann transport, 3 runs (14 atoms, 30 bands): from 29 s (1,490 irreducible k-points) to 66 s (2,962 irreducible k-points) on 4 vCPUs, summing to 2.6 min.", "Together these used 30 vCPU-hours."]}}